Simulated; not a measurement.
{"formula": "ZnSb", "space_group": "Pbca", "property": "relaxed structure and ground state", "method": {"name": "optB88-vdW", "program": "VASP 6.6.1", "in_general": "The crystal is relaxed with density functional theory in VASP, a plane-wave PAW code, using optB88-vdW, a nonlocal van der Waals functional, with spin. DFT starts from a learned potential's guess (PET-MAD or PET-OMat) where that lies near the starting structure, and from the starting structure too where the guess goes far. A few collinear magnetic orders are tried wherever a moment survives, and the relaxation keeps the starting symmetry unless such an order lowers it. All this is at 0 K, for perfectly ordered crystals, without zero-point energy, spin–orbit coupling or a Hubbard U. VASP gives the energies, forces and stresses, and our own optimiser moves the atoms and the cell, with the stress corrected for the finite cutoff."}, "structure": {"cell": {"a": 6.313, "b": 7.793, "c": 8.181}, "sites": [["Zn", "8c", 0.0432, 0.1073, 0.1269], ["Sb", "8c", 0.1414, 0.5835, 0.8904]], "relaxed_in": "optB88-vdW", "starting_structure": "a measured one from the Crystallography Open Database", "before_relaxation": {"space_group": "Pbca", "cell": {"a": 6.218, "b": 7.741, "c": 8.115}, "sites": [["Zn", "8c", 0.0461, 0.1115, 0.1327], ["Sb", "8c", 0.142, 0.5841, 0.8917]]}}, "values": {"volume_Å3_per_atom": 25.15, "density_g_per_cm3": 6.18, "formation_energy_eV_per_atom": -0.039, "band_gap_eV": 0.0, "magnetic_order": "none"}, "measured": ["Measured at an unlisted temperature: a = 6.218 Å, b = 7.741 Å and c = 8.115 Å (Wyckoff, Crystal Structures, volume 1, 1963; COD 9008882). The relaxed volume is 3.0% larger. In the measured cell, the relaxed fractional coordinates put every atom within 0.06 Å of its measured place."], "notes_on_the_results": {"notes": ["Relaxed ZnSb: space group Pbca, 16 atoms in the primitive cell, 25.15 Å³ per atom, 6.18 g/cm³", "Neighbours: Zn has 4 Sb at 2.68 to 2.94 Å and 1 Zn at 2.72 Å. Sb has 4 Zn at 2.68 to 2.94 Å and 1 Sb at 2.85 Å.", "Formation energy: −0.039 eV per atom, from hcp Zn (space group P6_3/mmc) and rhombohedral Sb (space group R-3m).", "Magnetism: no moments survive from a start with parallel spins.", "Band gap (optB88-vdW): none, or under 0.05 eV, as the valence and conduction bands touch or nearly do. They are at most 0.02 eV apart, and the search goes no further. The density of states at the Fermi level, averaged over about 0.1 eV, is under 0.02 per eV per atom."]}, "run_times": {"this_calculation": ["VASP, optB88-vdW single point, 3 runs (16 atoms): from 90 s (3×3×3 k-mesh, spin-polarised, light settings) to 3.1 min (64 k-points) on 32 vCPUs, summing to 7.0 min.", "The learned potential PET-OMat, finite-difference Hessian to precondition DFT's relaxation, 2 runs (16 atoms): 8 to 11 s each on 4 vCPUs.", "VASP, optB88-vdW relaxation, 2 runs (16 atoms): 6.9 min (24 k-points, 5 steps) and 7.6 min (48 k-points, 4 steps) on 32 vCPUs (AMD EPYC).", "VASP, optB88-vdW single point with band energies (16 atoms, 48 k-points, bands at 396 k-points): 52 min on 32 vCPUs (Intel Xeon).", "Together these used 39 vCPU-hours."]}}